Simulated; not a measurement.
{"formula": "Sr3AgFe2O8", "space_group": "Pmm2", "property": "altermagnetism and spin splitting", "method": {"name": "r²SCAN+U (U = 2.5 eV on Fe)", "program": "The DFT code and BoltzTraP2 26.3.1", "known_error": "Its classing of a given order agreed with a second analysis for all 137 antiferromagnets in our tests, and r²SCAN overstated the largest splitting by 40% in the one metal that we set against photoemission (Yang et al., arXiv:2405.12575)."}, "notes": ["The remaining notes are on the crystal's structure and ground state.", "r²SCAN+U can choose the wrong magnetic order, or give one to a crystal that really has none."], "caution": "The crystal's structure or ground state is in some doubt; see the notes after the results.", "values": {"is_altermagnet": true, "largest_spin_moment_within_a_sphere_μB": 3.56, "wave_type": "d", "mean_splitting_in_the_top_1_eV_of_filled_states_eV": 0.009, "mean_splitting_in_the_bottom_1_eV_of_empty_states_eV": 0.005, "largest_splitting_in_those_filled_states_eV": 0.107, "largest_spin_polarisation_of_a_current_percent": null, "is_clearly_below_other_sorts_of_order": true, "best_other_order_less_best_altermagnet_meV_per_magnetic_atom": 19}, "structure": {"cell": {"a": 3.896, "b": 12.167, "c": 3.779}, "sites": [["Ag", "1a", 0, 0, 0], ["Sr", "1d", 0.5, 0.5, 0.4677], ["Sr", "2h", 0.5, 0.1878, 0.4648], ["Fe", "2g", 0, 0.3402, 0.9672], ["O", "1b", 0, 0.5, 0.9675], ["O", "1c", 0.5, 0, 0.1285], ["O", "2g", 0, 0.1674, 0.9586], ["O", "2g", 0, 0.3343, 0.4676], ["O", "2h", 0.5, 0.3368, 0.9694]], "relaxed_in": "r²SCAN+U (U = 2.5 eV on Fe)", "starting_structure": "a calculated one, made by putting other elements into a structure from the Materials Project or the Crystallography Open Database and relaxing it with the learned potential PET-OMat"}, "ground_state": {"method": "r²SCAN+U", "program": "dft", "energy_above_hull_meV_per_atom": 24, "magnetic_order": "antiferromagnetic"}, "notes_on_the_results": {"notes": ["In the calculated order, spins are parallel out to 3.78 Å, and opposed in 1/3 of the Fe–Fe pairs at 3.89 Å and in 1/3 at 5.43 Å. The real crystal's pattern can be another.", "It is an altermagnet, of d-wave type. No translation or inversion takes one spin's atoms to the other's, but a twofold rotation does. So the two spins' bands are split, with a sign that changes across two surfaces through Γ. Of the orders that were searched, the best that isn't an altermagnet lies 32 meV per Fe higher. An order that alternates from cell to cell is no altermagnet. For each of the 7 distinct ways to double the cell, the one that is most like this order was also run, with no atom moved from this order's own relaxed structure. The lowest of those, which alternates across the (010) planes, lies 19 meV per Fe higher. The energy that is given for the best other order counts the lowest of the doubled cells too.", "The splittings leave out spin–orbit coupling, and are between each band and the same band of the other spin at its k-point. A mean splitting is over a mesh of 1,009 k-points that is skewed to keep off the planes where symmetry allows no splitting. The largest splitting found in the top 1 eV of the filled states is 0.11 eV, between −1.08 and −0.97 eV from the Fermi level, at a point near k = (0.5, 0.12, 0.35). Bands are paired in order of energy, which understates a splitting where they cross. By BoltzTraP2, at 300 K and with one relaxation time for both spins, a current is polarised by 0% at most, which is less than the k-mesh resolves. Here k is in the reciprocal axes of the conventional cell.", "The remaining notes are on the crystal's structure and ground state.", "The crystal comes out as a metal with its U, which suits insulators: a U favours moments, and an order of charges or orbitals that would open a gap can be missed."]}, "run_times": {"this_property": ["r²SCAN+U single point with band energies (14 atoms, 486 k-points, bands at 504 k-points, spin-polarised): 82 s on 16 vCPUs (AMD EPYC).", "BoltzTraP2, band interpolation and Boltzmann transport for one spin (14 atoms, 4 bands, 318 irreducible k-points): 4 s on 16 vCPUs (AMD EPYC).", "r²SCAN+U single point, 8 runs (spin-polarised): from 24 s (14 atoms, 256 k-points) to 51 s (28 atoms, 128 k-points) on 16 vCPUs (AMD EPYC), summing to 5.5 min.", "Together these used 1.9 vCPU-hours."]}}